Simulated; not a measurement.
{"formula": "SrRh3Zn2", "space_group": "P6/mmm", "property": "relaxed structure and formation energy", "method": {"name": "r²SCAN", "program": "dft", "known_error": "On alloys and other crystals with few anions or none in our tests, it missed measured formation enthalpies by 0.05 eV per atom and volumes by 1.5% on average. Its competing phases and elements may have used any of our builds. Put on one zero, their energies agreed within 0.13 meV per atom in nine of ten, but about one magnetic run in fifty ended in another state."}, "notes": ["A learned potential took the relaxation's first steps, and DFT finished it. No distortion of lower symmetry was looked for, except any that an order of spins or orbitals brings, so the crystal may be unstable against one.", "The hull is built from a list of measured and predicted phases of these elements, in the same method. Most of those were relaxed by a learned potential and then loosely by DFT, which in a few left the potential's cell as it was.", "In our tests the cohesive energies of 22 transition metals missed by 0.4 eV per atom on average, and a compound carries its elements' errors in proportion.", "The states at the Fermi level are averaged over about 0.1 eV.", "The formation energy is relative to fcc Sr (ferromagnetic in r²SCAN, unlike the real metal; the moments lower that metal by about 8 meV per Sr atom), fcc Rh and hcp Zn.", "Our list of phases has no other structure of this formula, so none was compared."], "structure": {"cell": {"a": 5.505, "c": 3.975}, "sites": [["Sr", "1a", 0, 0, 0], ["Rh", "3g", 0.5, 0, 0.5], ["Zn", "2c", "1/3", "2/3", 0]], "relaxed_in": "r²SCAN", "before_relaxation": {"source": "a calculated one from the Alexandria database", "space_group": "P6/mmm", "cell": {"a": 5.55, "c": 4.041}, "sites": [["Sr", "1a", 0, 0, 0], ["Rh", "3g", 0.5, 0, 0.5], ["Zn", "2c", "1/3", "2/3", 0]]}}, "values": {"formation_energy_eV_per_atom": -0.387, "energy_above_hull_meV_per_atom": 16, "cohesive_energy_eV_per_atom": 3.9, "band_gap_eV": 0.0, "states_at_fermi_level_per_eV_per_atom": 0.81, "unenhanced_sommerfeld_coefficient_mJ_per_K2_per_mol_of_atoms": 1.9, "density_g_per_cm3": 8.39, "volume_Å3_per_atom": 17.39, "magnetic_order": "none", "dimensions_of_bonding": 3, "is_polar": false, "nearest_neighbours_Å": {"Rh–Zn": 2.54, "Sr–Zn": 3.18}, "neighbours": {"Sr": "6 Zn at 3.18 Å, 12 Rh at 3.39 Å and 2 Sr at 3.97 Å", "Rh": "4 Zn at 2.54 Å, 4 Rh at 2.75 Å and 4 Sr at 3.39 Å [icosahedron]", "Zn": "6 Rh at 2.54 Å, 3 Zn at 3.18 Å and 3 Sr at 3.18 Å"}, "lowest_mixture_of_other_formulas": [{"formula": "Sr3Rh7Zn2", "space_group": "R-3m", "share_of_atoms": 0.4, "formation_energy_eV_per_atom": -0.355, "structure_is_from": "Alexandria"}, {"formula": "Sr2Rh5Zn5", "space_group": "Pmmm", "share_of_atoms": 0.4, "formation_energy_eV_per_atom": -0.435, "structure_is_by_analogy": true}, {"formula": "RhZn", "space_group": "Pm-3m", "share_of_atoms": 0.2, "formation_energy_eV_per_atom": -0.436, "structure_is_from": "the Materials Project"}], "energy_above_that_mixture_meV_per_atom": 16}, "notes_on_the_results": {"notes": ["The relaxed crystal is itself among the listed phases, one from Alexandria.", "No lower state came from starting with parallel or opposed spins."]}, "run_times": {"relaxation_and_ground_state": ["The learned potential PET-MAD, first guess at the structure, which DFT may not use (6 atoms): 15 s on 4 vCPUs (Intel Xeon).", "r²SCAN single point, 13 runs: from 4 s (6 atoms, 480 k-points, light settings) to 45 s (12 atoms, 245 k-points, spin-polarised, light settings) on 4 vCPUs, summing to 2.6 min.", "r²SCAN single point (12 atoms, 240 k-points, spin-polarised, light settings): 7 s on 16 vCPUs (AMD EPYC).", "r²SCAN relaxation (6 atoms, 490 k-points, 5 steps): 6 s on 4 vCPUs (AMD EPYC 9R45).", "r²SCAN single point with band energies (6 atoms, 490 k-points, bands at 185 k-points): 13 s on 4 vCPUs (Intel Xeon).", "Together these used 15 vCPU-minutes."]}}